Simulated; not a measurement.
{"formula": "FeCo2", "space_group": "P-1", "property": "magnetic ground state among collinear orders", "method": {"name": "r²SCAN", "program": "dft", "known_error": "On metals of V to Ni other than oxides and halides in our tests, it told rightly whether a magnet has a net moment or is an antiferromagnet in 82 of 96, made strong magnets' net moments 14% too large on average, and gave moments to 13 of 22 that have no magnetic order. Its competing phases and elements may have used any of our builds. Put on one zero, their energies agreed within 0.13 meV per atom in nine of ten, but about one magnetic run in fifty ended in another state."}, "notes": ["The moments are spins alone, and a site's is that within a sphere whose radius is about 0.4 of its atom's shortest bond.", "A label such as Co1 counts that element's sites, in the structure's order.", "Moments that are too large can reverse the polarisation's sign, as they do in iron.", "r²SCAN puts the magnetic metals Cr, Fe and Co too low in energy beside many of their compounds, so one that has been made can seem unstable, most of all where that element is among its competing phases.", "In our tests r²SCAN made most magnetic metals' net moments too large, a few by over half. A weak moment can be several times too large, and even a large one may not be real."], "caution": "Some of these results are doubtful; see the notes after them.", "values": {"magnetic_order": "ferromagnetic", "kind_of_order_is_decided_in_this_method": true, "net_moment_μB_per_formula_unit": 6.63, "magnetisation_T": 2.29, "site_moments_μB": {"Fe": 2.91, "Co1": 2.04, "Co2": 2.03}, "spin_polarisation_at_fermi_level_percent": -62, "list_of_orders": [{"order": "parallel spins", "energy_meV_per_magnetic_atom": 0}, {"order": "spins opposed in none of the Co1–Co1 pairs at 2.41 Å, none of the Co1–Fe pairs at 2.43 Å, 1/3 of the Co2–Fe pairs at 2.44 Å and none of the Co1–Co2 pairs at 2.44 Å", "energy_meV_per_magnetic_atom": 167}, {"order": "spins opposed in all of the Co1–Co1 pairs at 2.41 Å, half of the Co1–Fe pairs at 2.43 Å, none of the Co2–Fe pairs at 2.44 Å and none of the Co1–Co2 pairs at 2.44 Å", "energy_meV_per_magnetic_atom": 194}, {"order": "Co opposed to Fe (spins opposed in none of the Co1–Co1 pairs at 2.41 Å, all of the Co1–Fe pairs at 2.43 Å, all of the Co2–Fe pairs at 2.44 Å and none of the Co1–Co2 pairs at 2.44 Å)", "energy_meV_per_magnetic_atom": 404}]}, "structure": {"cell": {"a": 2.447, "b": 4.679, "c": 6.151, "alpha": 77.82, "beta": 82.26, "gamma": 79.97}, "sites": [["Fe", "2i", 0.0863, 0.086, 0.1692], ["Co", "2i", 0.2429, 0.2519, 0.5012], ["Co", "2i", 0.4143, 0.4143, 0.8349]], "relaxed_in": "r²SCAN", "starting_structure": "a calculated one from the Alexandria database"}, "ground_state": {"method": "r²SCAN", "program": "dft", "energy_above_hull_meV_per_atom": 54}, "notes_on_the_results": {"notes": ["By their coarse meshes of k-points, the list's energies can be several meV off.", "The polarisation is averaged over about 0.1 eV, and is negative since it favours the minority spin.", "Another structure of this formula, one from Alexandria in space group P4/mmm, lies 43 meV per atom below the crystal.", "This is the lowest state found from 37 collinear starts. The list's distances and energies, per Fe or Co atom, are from rougher runs with fewer k-points, on the structure relaxed from parallel spins. With the two compared states relaxed and with the full k-points, the best other state lies 156 meV per Fe or Co atom higher. The list leaves out further states, from +196 up."]}}